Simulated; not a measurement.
{"formula": "ScHfAu2Ga2", "space_group": "P-6m2", "property": "orbital make-up of the electronic states", "method": {"name": "r²SCAN, with Löwdin's projections of the states", "program": "our DFT code", "known_error": "In our tests on 61 crystals, our DFT code and VASP agreed within 0.05 eV on a centre and 1 point on a share nine times in ten, but another choice of orbitals often changes a share by 10 to 60% of itself, and typically moves a centre by 0.1 eV, or by 0.3 for an early metal's d and 0.7 for a metal's p."}, "notes": ["Our DFT code projects the states on free atoms' orbitals, made orthogonal by Löwdin's method, and our own script averages over energy, so counts and shares are approximate.", "A shell's centre is the mean energy of the middle 80% of its filled states, over all its element's atoms, and its marks are the means around their 10% and 90% points. Its count includes its share of the bonds, so a formally empty shell has one too.", "Energies are from the Fermi level, and states are counted down to −12 eV, or −17 for Sc 3d, Hf 5d, Ga 4s and Ga 4p. A shell may have gaps between its marks, so its centre is a mean and needn't be a level. Weight in a distant band can pull a mark far out, and the centre too.", "Densities of states are of both spins, and are converged to about 5%, except beside narrow peaks and in dips. Those at the Fermi level are averaged over about 0.1 eV, so beside a steep edge they take in its tail.", "The rest of the states lies in shells that aren't named, such as most elements' outer s, or in no orbital, as between the atoms. Most metals' empty p shells aren't projected on, so their neighbours' counts and shares take in part of that weight.", "The d shell of Sc is wide enough to take in part of the neighbours' states, so its weight in the filled states and at the Fermi level can be too high.", "These states are calculated without spin–orbit coupling, which would split Au 5d and Hf 5d."], "structure": {"cell": {"a": 4.354, "c": 6.675}, "sites": [["Sc", "1a", 0, 0, 0], ["Hf", "1b", 0, 0, 0.5], ["Au", "2h", "1/3", "2/3", 0.2842], ["Ga", "2i", "2/3", "1/3", 0.2095]], "relaxed_in": "r²SCAN", "starting_structure": "a calculated one from the Open Quantum Materials Database"}, "values": {"filled_shells": {"Sc 3d": {"electrons_per_atom": 1.9, "centre_eV": -1.99, "lower_mark_eV": -6.3, "upper_mark_eV": -0.2}, "Hf 5d": {"electrons_per_atom": 3.0, "centre_eV": -2.56, "lower_mark_eV": -6.7, "upper_mark_eV": -0.2}, "Au 5d": {"electrons_per_atom": 9.5, "centre_eV": -5.44, "lower_mark_eV": -6.4, "upper_mark_eV": -3.8}, "Ga 4s": {"electrons_per_atom": 1.2, "centre_eV": -6.9, "lower_mark_eV": -9.2, "upper_mark_eV": -2.5}, "Ga 4p": {"electrons_per_atom": 2.7, "centre_eV": -2.99, "lower_mark_eV": -6.8, "upper_mark_eV": -0.7}}, "states_at_the_fermi_level_per_eV_per_atom": 0.66, "mean_states_per_eV_per_atom_in_ranges_from_the_fermi_level": {"−1.5 to 0 eV": 0.59, "−0.3 to 0 eV": 0.61, "0 to 0.3 eV": 0.44, "0 to 1.5 eV": 0.37}, "shares_at_the_fermi_level_percent": {"Hf 5d": 39, "Sc 3d": 28, "Ga 4p": 17, "Au 5d": 7, "Ga 4s": 1, "the rest": 10}, "states_at_the_fermi_level_per_eV_per_atom_of_its_element": {"Sc 3d": 1.09, "Hf 5d": 1.53, "Au 5d": 0.13, "Ga 4s": 0.02, "Ga 4p": 0.33}}, "ground_state": {"method": "r²SCAN", "program": "our DFT code", "energy_above_hull_meV_per_atom": 22, "magnetic_order": "none"}, "notes_on_the_results": {"notes": ["Within 1.5 eV of the Fermi level the density of states, per eV and atom and averaged over about 0.1 eV, is highest (0.82) at −1.00 eV. It stays above half of that from −1.73 to −0.63 eV, which reaches beyond those 1.5 eV. Within 1.5 eV of the Fermi level it is lowest (0.12) at +0.40 eV."]}, "run_times": {"this_property": ["Our DFT code, r²SCAN single point with density of states (6 atoms, 600 k-points, 2,890-point k-mesh for the density of states): 1.9 min on 4 vCPUs (Intel Xeon)."]}}